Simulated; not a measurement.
{"formula": "RbBeBr3", "space_group": "C2/m", "property": "band gap", "method": {"name": "HSE06, without phonons or spin–orbit coupling, but for the values that name the coupling", "program": "dft"}, "notes": ["HSE06's band edges were sought on its k-mesh, at points where the ground state's bands lie at or near their edges, and where its own levels pointed to a narrower gap. So a place that symmetry doesn't fix is usually taken from those bands, and is only rough.", "Coordinates of k are in the reciprocal axes of the conventional cell."], "structure": {"cell": {"a": 11.406, "b": 9.34, "c": 5.536, "beta": 92.31}, "sites": [["Rb", "4i", 0.1739, 0, 0.7381], ["Be", "4g", 0, 0.344, 0], ["Br", "4i", 0.3968, 0, 0.212], ["Br", "8j", 0.1133, 0.2171, 0.2323]], "relaxed_in": "r²SCAN+rVV10", "starting_structure": "a calculated one from the Open Quantum Materials Database"}, "values": {"band_gap_eV": 5.98, "gap_type": "indirect, but nearly direct", "valence_top_at": "near k = (0.27, 0, 0.28)", "conduction_bottom_at": "Γ", "least_direct_gap_eV": 5.99, "least_direct_gap_at": "Γ", "band_gap_with_spin_orbit_eV": 5.91}, "ground_state": {"method": "r²SCAN+rVV10", "program": "dft", "energy_above_hull_meV_per_atom": 0, "band_gap_eV": 5.4, "magnetic_order": "none"}, "notes_on_the_results": {"notes": ["The gap with spin–orbit coupling is HSE06's, less the 0.07 eV that the coupling takes from the gap in r²SCAN on this structure."], "on_the_method": {"known_error": "In our tests on ten ionic halides to which it gave 4 to 6 eV, HSE06 was 1.1 to 2.6 eV narrower than the measured band gap."}}, "run_times": {"this_property": ["HSE06 single point with band energies (10 atoms, 16 k-points, bands at 2 k-points): 5 s on 16 vCPUs (AMD EPYC).", "r²SCAN single point, 2 runs (10 atoms): 5 s (30 k-points) and 13 s (128 k-points) on 4 vCPUs.", "r²SCAN single point with band energies (10 atoms, 30 k-points, bands at 91 k-points): 10 s on 16 vCPUs (AMD EPYC).", "r²SCAN single point with band energies (10 atoms, 30 k-points, bands at 25 k-points): 7 s on 4 vCPUs (AMD EPYC).", "r²SCAN+SOC single point with band energies (10 atoms, 30 k-points, with a search for the band edges over many further k-points): 7 s on 16 vCPUs (AMD EPYC).", "Together these used 7.5 vCPU-minutes.", "Of these, the runs added for a study of the band edges with spin–orbit coupling (methods run: r²SCAN, r²SCAN+SOC) used 6.2 vCPU-minutes.", "A calculation may also rest on runs that weren't added for it."]}}